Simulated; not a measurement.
{"formula": "Pa2Os2In", "space_group": "P4/mbm", "property": "Bader charges", "method": {"name": "r²SCAN, with Bader's analysis of the density", "program": "our DFT code", "known_error": "In our tests on over 100 crystals, our DFT code's and VASP's mean charges of an element differed by 0.01 e in the median, and by about 0.3 e at most, in perchlorates, where our DFT code's match a calculation with all the electrons."}, "notes": ["A Bader charge is not an oxidation state: in a salt it's usually smaller, and in an alloy it also counts how the atoms share the space.", "Our own script averages the atoms' charges, and gives any maximum of the density on a bond between two like atoms of a non-metal or metalloid to those atoms.", "Electrons between the atoms, as in an electride, count as an atom's unless the density has a maximum there.", "The values leave out spin–orbit coupling.", "The remaining notes are on the crystal's structure and ground state.", "Few compounds of Pa have been made, so a missing competing phase is likelier than usual.", "DFT can miss strong correlation in the 5f bands of protactinium, so the real states at the Fermi level may be quite different."], "structure": {"cell": {"a": 7.659, "c": 3.576}, "sites": [["Pa", "4g", 0.1662, 0.6662, 0], ["Os", "4h", 0.3634, 0.8634, 0.5], ["In", "2b", 0, 0, 0.5]], "relaxed_in": "r²SCAN", "starting_structure": "a calculated one, made by putting other elements into a structure from the Materials Project or the Crystallography Open Database and relaxing it with the learned potential PET-OMat"}, "values": {"mean_charges_e": {"Pa": 1.45, "Os": -1.41, "In": -0.08}, "mean_basin_volumes_Å3": {"Pa": 19.8, "Os": 22.0, "In": 21.4}}, "ground_state": {"method": "r²SCAN", "program": "our DFT code", "energy_above_hull_meV_per_atom": 8, "magnetic_order": "none"}, "run_times": {"this_property": ["Our DFT code, r²SCAN single point with Bader charges (10 atoms, 448 k-points): 34 s on 4 vCPUs (AMD EPYC)."]}}